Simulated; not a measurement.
{"formula": "Pd8Ga2Te", "space_group": "Immm", "property": "orbital make-up of the electronic states", "method": {"name": "r²SCAN, with Löwdin's projections of the states", "program": "our DFT code", "known_error": "In our tests on 61 crystals, our DFT code and VASP agreed within 0.05 eV on a centre and 1 point on a share nine times in ten, but another choice of orbitals often changes a share by 10 to 60% of itself, and typically moves a centre by 0.1 eV, or by 0.3 for an early metal's d and 0.7 for a metal's p."}, "notes": ["Our DFT code projects the states on free atoms' orbitals, made orthogonal by Löwdin's method, and our own script averages over energy, so counts and shares are approximate.", "A shell's centre is the mean energy of the middle 80% of its filled states, over all its element's atoms, and its marks are the means around their 10% and 90% points. Its count includes its share of the bonds, so a formally empty shell has one too.", "Energies are from the Fermi level, and states are counted down to −12 eV, or −17 for Ga 4s, Ga 4p, Te 5s and Te 5p. A shell may have gaps between its marks, so its centre is a mean and needn't be a level. Weight in a distant band can pull a mark far out, and the centre too.", "Densities of states are of both spins, and are converged to about 5%, except beside narrow peaks and in dips. Those at the Fermi level are averaged over about 0.1 eV, so beside a steep edge they take in its tail.", "The rest of the states lies in shells that aren't named, such as most elements' outer s, or in no orbital, as between the atoms. Most metals' empty p shells aren't projected on, so their neighbours' counts and shares take in part of that weight.", "These states are calculated without spin–orbit coupling, which would split Te 5p."], "values": {"filled_shells": {"Pd 4d": {"electrons_per_atom": 9.3, "centre_eV": -2.82, "lower_mark_eV": -4.8, "upper_mark_eV": -1.1}, "Ga 4s": {"electrons_per_atom": 1.2, "centre_eV": -7.01, "lower_mark_eV": -8.4, "upper_mark_eV": -1.8}, "Ga 4p": {"electrons_per_atom": 2.1, "centre_eV": -3.59, "lower_mark_eV": -5.7, "upper_mark_eV": -0.8}, "Te 5s": {"electrons_per_atom": 1.7, "centre_eV": -12.67, "lower_mark_eV": -13.5, "upper_mark_eV": -4.1}, "Te 5p": {"electrons_per_atom": 3.8, "centre_eV": -5.34, "lower_mark_eV": -6.8, "upper_mark_eV": -1.0}}, "states_at_the_fermi_level_per_eV_per_atom": 0.37, "mean_states_per_eV_per_atom_in_ranges_from_the_fermi_level": {"−1.5 to 0 eV": 0.93, "−0.3 to 0 eV": 0.37, "0 to 0.3 eV": 0.38, "0 to 1.5 eV": 0.32}, "shares_at_the_fermi_level_percent": {"Pd 4d": 56, "Te 5p": 15, "Ga 4p": 14, "Ga 4s": 3, "Te 5s": 1, "the rest": 11}, "states_at_the_fermi_level_per_eV_per_atom_of_its_element": {"Pd 4d": 0.29, "Ga 4s": 0.064, "Ga 4p": 0.28, "Te 5s": 0.049, "Te 5p": 0.63}}, "structure": {"cell": {"a": 4.057, "b": 7.077, "c": 12.055}, "sites": [["Pd", "4g", 0, 0.3074, 0], ["Pd", "4i", 0, 0, 0.1541], ["Pd", "8l", 0, 0.2237, 0.337], ["Ga", "4j", 0.5, 0, 0.3175], ["Te", "2b", 0, 0.5, 0.5]], "relaxed_in": "r²SCAN", "starting_structure": "a calculated one from the Alexandria database"}, "ground_state": {"method": "r²SCAN", "program": "our DFT code", "energy_above_hull_meV_per_atom": 50, "magnetic_order": "none"}, "notes_on_the_results": {"notes": ["Within 1.5 eV of the Fermi level the density of states, per eV and atom and averaged over about 0.1 eV, is highest (1.70) at the lower end of that range. Within 1.5 eV of the Fermi level it is lowest (0.22) at +0.80 eV.", "The remaining notes are on the crystal's structure and ground state.", "Another structure of this formula, one from Alexandria in space group C2/m, lies 33 meV per atom below the crystal."]}, "run_times": {"this_property": ["Our DFT code, r²SCAN single point with density of states (11 atoms, 9×9×9 k-mesh, 17×17×17 k-mesh for the density of states): 2.2 min on 16 vCPUs (Intel Xeon)."]}}